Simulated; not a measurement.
{"formula": "NiRhAs", "space_group": "P4/nmm", "property": "surface energy and work function", "of": {"face": "(0 0 1)", "termination": "Rh, with As at 0.68 Å beneath it as cut"}, "method": {"name": "r²SCAN on a slab", "program": "dft", "known_error": "In our r²SCAN tests, work functions were 0.2 eV too low on average and up to 0.7 (37 faces of 16 crystals), and five elements' mean surface energies within 21% of measurement; compounds' are untested."}, "notes": ["The surface stress is rough: in our test on one face of a metal, it went from 0.8 to 1.9 N/m with the mesh and the thickness.", "The cut breaks 31.1 Rh–Rh (3.05 Å) and 15.6 Rh–As (2.37 Å) bonds per nm², for the two new faces together.", "The slab is bare and stoichiometric. A learned potential (PET-OMat) chose its cut and starting positions, from which r²SCAN relaxed it. A reconstruction may have been missed, and no other thickness was tried."], "values": {"surface_energy_J_per_m2": 1.58, "work_function_eV": 4.34, "tensile_surface_stress_averaged_over_directions_N_per_m": 2.8, "outer_atoms_move_out_from_slab_middle_A": {"Rh": -0.18}}, "structure": {"origin_choice": 2, "cell": {"a": 3.586, "c": 6.105}, "sites": [["Ni", "2a", 0.75, 0.25, 0], ["Rh", "2c", 0.25, 0.25, 0.3618], ["As", "2c", 0.25, 0.25, 0.7493]], "relaxed_in": "r²SCAN", "starting_structure": "a measured one from the Crystallography Open Database", "slab": {"atoms": 18, "thickness_A": 18.3, "surface_cell": {"a": 3.59, "b": 3.59, "gamma": 90.0}}}, "ground_state": {"method": "r²SCAN", "program": "dft", "energy_above_hull_meV_per_atom": 0, "magnetic_order": "none"}, "run_times": {"this_property": ["The learned potential PET-OMat, first guess at the structure, which DFT may not use (6 atoms): 13 s on 4 vCPUs (AMD EPYC).", "The learned potential PET-OMat, screening and relaxations of candidate slabs, 3 runs (at most 112 atoms): from 26 s (1 face) to 2.8 min (12 faces) on 16 vCPUs (AMD EPYC), summing to 4.6 min.", "r²SCAN relaxation in a fixed cell, 3 runs (cell with vacuum, 5 steps): from 18 s (18 atoms, 121 k-points) to 46 s (30 atoms, 64 k-points) on 16 vCPUs (AMD EPYC), summing to 1.7 min.", "r²SCAN single point, 3 runs (cell with vacuum): from 22 s (18 atoms, 256 k-points) to 69 s (30 atoms, 121 k-points) on 16 vCPUs (AMD EPYC), summing to 2.1 min.", "r²SCAN single point, 3 runs (6 atoms): from 20 s (2,816 k-points) to 2.0 min (3,388 k-points) on 4 vCPUs (AMD EPYC), summing to 3.0 min.", "Together these used 2.4 vCPU-hours.", "These runs were for 3 cuts of its faces together."]}}